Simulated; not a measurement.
{"formula": "AgSnSeF", "space_group": "P4/nmm", "property": "elastic stiffness", "method": {"name": "r²SCAN, from the stresses under small strains with the atoms relaxed, at 0 K", "program": "dft", "known_error": "In our tests of r²SCAN on semiconductors and insulators without moments, the bulk modulus was typically 6% from the measured one (167 crystals), and the shear modulus 4%, mostly too high (57)."}, "notes": ["The values leave out spin–orbit coupling.", "The remaining notes are on the crystal's structure and ground state.", "r²SCAN puts Cu's and Ag's filled d levels too high, so such a compound's gap is typically 0.6 to 1.1 eV too narrow, and can close."], "caution": "Some of these results are doubtful; see the notes after them.", "structure": {"origin_choice": 2, "cell": {"a": 4.059, "c": 9.476}, "sites": [["Ag", "2a", 0.75, 0.25, 0], ["Sn", "2c", 0.25, 0.25, 0.3452], ["Se", "2c", 0.25, 0.25, 0.7984], ["F", "2b", 0.75, 0.25, 0.5]], "relaxed_in": "r²SCAN", "starting_structure": "a calculated one from the Open Quantum Materials Database"}, "values": {"bulk_modulus_GPa": null, "shear_modulus_GPa": null, "young_modulus_GPa": null, "poisson_ratio": null, "elastically_stable": null, "elastic_constants_GPa": null, "density_g_per_cm3": 6.9}, "ground_state": {"method": "r²SCAN", "program": "dft", "energy_above_hull_meV_per_atom": 88, "magnetic_order": "none"}, "notes_on_the_results": {"notes": ["A strain of about 1% moves atoms by up to 0.36 Å, and that cell ends about 18 meV per atom below the relaxed crystal. So the crystal is unstable, or only a small barrier keeps it from a lower structure, and there are no reliable elastic constants. Atoms of the site Sn move furthest, one of them roughly along a, under the strain ε₂ = +1%, ε₅ = −1.5% (x along a and y in the plane of a and b).", "A linear fit to the stresses all the same gives, in GPa, C₁₁ = 91.8, C₁₂ = 38.0, C₁₃ = 47.0, C₃₃ = 78.1, C₄₄ = −11.5, C₆₆ = 31.3 (atoms relaxed under strains of about 1%, x along a and y in the plane of a and b). By those the crystal would be mechanically unstable, but such a fit can't show that it is. These numbers may be far off, and don't count as results.", "That fit includes the lower structure's stress, so its numbers aren't this crystal's."]}, "run_times": {"this_property": ["r²SCAN relaxation in a fixed cell for the elastic constants, 2 runs (8 atoms, 147 k-points, 9 steps): 19 s each on 16 vCPUs (AMD EPYC).", "r²SCAN relaxation in a fixed cell for the elastic constants, 2 runs (8 atoms, 147 k-points, 3 steps): 20 to 23 s each on 4 vCPUs (AMD EPYC).", "Together these used 13 vCPU-minutes."]}}